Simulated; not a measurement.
{"formula": "LiPSeS2", "space_group": "C2/m", "property": "effective masses", "method": {"name": "r²SCAN without spin–orbit coupling or phonons, as the bare bands' conductivity masses, averaged over each edge's carriers at 300 K", "program": "The DFT code and BoltzTraP2 26.3.1", "known_error": "In our tests against HSE06 with spin–orbit coupling, r²SCAN's mean masses were 8% off for the electrons of 12 semiconductors and 13% off for the holes of nine, which were mostly too light."}, "notes": ["A carrier's mass is the harmonic mean over directions.", "The distance to the next band is the least at one k-point, among the states within 0.1 eV of the edge.", "Coordinates of k are in the reciprocal axes of the conventional cell.", "The remaining notes are on the crystal's structure and ground state.", "The gap in r²SCAN is typically 20 to 30% too narrow, by our tests."], "structure": {"cell": {"a": 11.192, "b": 7.226, "c": 6.497, "beta": 123.2}, "sites": [["Li", "4g", 0, 0.2383, 0], ["P", "4i", 0.1579, 0, 0.5705], ["Se", "4h", 0, 0.234, 0.5], ["S", "4i", 0.1968, 0, 0.3037], ["S", "4i", 0.3232, 0, 0.9162]], "relaxed_in": "r²SCAN", "starting_structure": "a calculated one, made by putting other elements into a structure from the Materials Project or the Crystallography Open Database and relaxing it with the learned potential PET-OMat"}, "values": {"electron_mass_mₑ": 1.3, "electron_masses_by_direction_mₑ": {"at 10° from the normal to the bc plane": 0.86, "along b": 1.1, "at 10° from c": 5.2}, "electron_density_of_states_mass_mₑ": 1.9, "effective_density_of_conduction_states_at_300_K_per_cm3": 6.6e+19, "conduction_bottom_at": "zone-boundary point k = (0, 0, 0.5)", "distance_to_the_next_conduction_band_eV": 1.01, "hole_mass_mₑ": 1.1, "hole_masses_by_direction_mₑ": {"at 5° from the normal to the ab plane": 0.7, "along b": 1.0, "at 5° from a": 2.4}, "hole_density_of_states_mass_mₑ": 1.5, "effective_density_of_valence_states_at_300_K_per_cm3": 4.8e+19, "valence_top_at": "Γ", "distance_to_the_next_valence_band_eV": 0.34}, "ground_state": {"method": "r²SCAN", "program": "dft", "energy_above_hull_meV_per_atom": 33, "magnetic_order": "none"}, "run_times": {"this_property": ["r²SCAN single point with band energies (10 atoms, 48 k-points, bands at 76 k-points): 24 s on 4 vCPUs (Intel Xeon).", "r²SCAN single point with band energies, 4 runs (10 atoms, 48 k-points): from 6 s (bands at 258 k-points) to 14 s (bands at 320 k-points) on 16 vCPUs (Intel Xeon), summing to 44 s.", "BoltzTraP2, band interpolation and Boltzmann transport (10 atoms, 3 bands, 591 irreducible k-points): 6 s on 4 vCPUs (AMD EPYC).", "Together these used 14 vCPU-minutes."]}}